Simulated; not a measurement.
{"series": "H beside N on the Si site of Si₀.₇₅Ge₀.₂₅ in a stack of Si₀.₇₅Ge₀.₂₅ on Si(001), by its depth at interface 1, the (001) interface of Si₀.₇₅Ge₀.₂₅ under Si", "what_changes": "its depth, and with it the local bonds and strain, which differ from site to site", "about": "These values are gathered from the members' own records, and the series may have further members that aren't given here. A pair of members is compared in the methods that have both. The methods disagree on it if two put it in opposite orders, each by more than any stated margin, and it's otherwise too close to tell if one is within that margin. Signs are counted likewise. A percentage is null where the mean size is within the margin. Agreement between methods doesn't show that they're right.", "quantities": [{"quantity": "the binding energy against the free atoms or radicals, in eV, with the Fermi level at mid-gap in Si₀.₇₅Ge₀.₂₅", "methods_and_checks": ["Plane-wave PAW DFT, with waves that fade out about a cutoff of 510 eV and end at 561, the one k-point (¼, ¼, ¼) and 0.01 eV of Gaussian smearing. The meta-GGA r²SCAN and the screened hybrid HSE06 each relaxed all the atoms, at a fixed lattice. The learned potential PET-MAD proposed the forms. Each defect is in its lowest held charge, and a group such as OH is whole unless a note says otherwise. A layer's band edges are calculated apart, in the same functional on a k-mesh, and lined up by the potential at its inner atoms. They are the bulk material's, and lack a thin layer's confinement, though a monolayer's are those of the lone sheet. A crystal's have r²SCAN's shift from spin–orbit coupling, which nothing else has, and a glass's lie in the tails of its bands. Against 10 measured activation energies of H₂'s reaction with dangling bonds and of the H's loss, with zero-point terms, HSE06 was 0.35 eV off on average (16% of their size). That missed our marks, but beat predicting no change between like cases. The others' mean misses were: HISS 0.36 eV (17%), r²SCAN 0.39 eV (18%). At the Si and Ge of a channel, its barriers counted from H₂ in the gas were on average 0.33 eV too low (21%), and its energies to free an H atom 0.48 eV too high (18%). Some of the measured barriers count from H₂ dissolved in the oxide, which could move that first error by 0.1 eV (6%) either way. Those are all in Si, SiGe, SiC or SiO₂, and no other material's, passivant's or step's energy was checked. r²SCAN's anharmonic X–H stretches were on average 2.6% from 12 measured ones, some of them on free surfaces. That failed our check, as it did no better between like cases than predicting no change. Against 10 measured levels of dangling bonds at Si and SiC under SiO₂, HSE06 was 0.58 eV off on average (28% of the gap). That failed our check, as it did no better between like cases than predicting no change. On Si its +1/0 levels were on average 0.31 eV too low (28%), and its 0/−1 levels 0.13 eV too high (12%). On SiC those of a C adatom over a second-layer C, which may not be the measured centre, were 2.01 eV too high (62%). Against 46 measured levels of main-group defects in bulk crystals, placed in the middle of such stacks' channels, HSE06 gave a value for 43, and was 0.13 eV off on average (7% of the gap). That missed our marks, but beat predicting no change between like cases. Against 24 measured levels of transition metals placed likewise, HSE06 was 0.18 eV off on average (13% of the gap). That passed our check. Against 7 measured valence offsets of heterojunctions, HSE06 was 0.12 eV off on average (23% of their size). That missed our marks, but beat predicting no change between like cases. HSE06's isotropic hyperfine couplings were a median of 22% from 9 measured ones. That missed our marks, but beat predicting no change between like cases. For Si₀.₇₅Ge₀.₂₅ on Si(001), the HSE06 barrier for holes from Si₀.₇₅Ge₀.₂₅ into Si, as a mean over its interfaces, is 0.04 eV (21%) over the median of 4 laboratories' measurements."], "members": [{"member": "at a depth of 0.3 Å (Si117, which was bonded to three Si and one Ge)", "note": "In HSE06's charge 0 the passivant isn't bonded to N241, as it is in the rest. A level between the two sorts moves the passivant, which may have a barrier.", "HSE06": 2.6, "HISS": 2.7, "r²SCAN": 2.63}, {"member": "at a depth of 3.1 Å (Si97, which was bonded to four Si)", "HSE06": 2.96, "HISS": 3.03, "r²SCAN": 2.96}, {"member": "at a depth of 7.9 Å (Si66, which was bonded to three Si and one Ge)", "note": "In HSE06's charge 0 the passivant isn't bonded to N241, as it is in the rest. A level between the two sorts moves the passivant, which may have a barrier. With the passivant: In charge +1 the atoms ended in different forms in HSE06 and r²SCAN, so part of their difference is one of structure.", "HSE06": 2.69, "HISS": 2.76, "r²SCAN": 2.67}], "agreement": {"margin": 0.05, "all methods": {"on_each_member's_sign": {"agree": 3, "disagree": 0}, "on_each_pair's_order": {"agree": 2, "disagree": 0, "too_close_to_tell": 1}}, "HISS against HSE06": {"on_each_member's_sign": {"agree": 3, "disagree": 0}, "on_each_pair's_order": {"agree": 3, "disagree": 0}, "mean_difference": 0.08, "mean_absolute_difference_as_percent_of_the_mean_size": 2.9, "mean_absolute_difference_in_changes_between_members_as_percent_of_their_mean_size": 8.3}, "r²SCAN against HSE06": {"on_each_member's_sign": {"agree": 3, "disagree": 0}, "on_each_pair's_order": {"agree": 2, "disagree": 0, "too_close_to_tell": 1}, "mean_difference": 0.00333, "mean_absolute_difference_as_percent_of_the_mean_size": 0.6, "mean_absolute_difference_in_changes_between_members_as_percent_of_their_mean_size": 13.9}}}, {"quantity": "the energy that passivation takes up, in eV, with atoms exchanged with their elements and the Fermi level at mid-gap in Si₀.₇₅Ge₀.₂₅", "methods_and_checks": ["Plane-wave PAW DFT, with waves that fade out about a cutoff of 510 eV and end at 561, the one k-point (¼, ¼, ¼) and 0.01 eV of Gaussian smearing. The meta-GGA r²SCAN and the screened hybrid HSE06 each relaxed all the atoms, at a fixed lattice. The learned potential PET-MAD proposed the forms. Each defect is in its lowest held charge, and a group such as OH is whole unless a note says otherwise. A layer's band edges are calculated apart, in the same functional on a k-mesh, and lined up by the potential at its inner atoms. They are the bulk material's, and lack a thin layer's confinement, though a monolayer's are those of the lone sheet. A crystal's have r²SCAN's shift from spin–orbit coupling, which nothing else has, and a glass's lie in the tails of its bands. Against 10 measured activation energies of H₂'s reaction with dangling bonds and of the H's loss, with zero-point terms, HSE06 was 0.35 eV off on average (16% of their size). That missed our marks, but beat predicting no change between like cases. The others' mean misses were: HISS 0.36 eV (17%), r²SCAN 0.39 eV (18%). At the Si and Ge of a channel, its barriers counted from H₂ in the gas were on average 0.33 eV too low (21%), and its energies to free an H atom 0.48 eV too high (18%). Some of the measured barriers count from H₂ dissolved in the oxide, which could move that first error by 0.1 eV (6%) either way. Those are all in Si, SiGe, SiC or SiO₂, and no other material's, passivant's or step's energy was checked. r²SCAN's anharmonic X–H stretches were on average 2.6% from 12 measured ones, some of them on free surfaces. That failed our check, as it did no better between like cases than predicting no change. Against 10 measured levels of dangling bonds at Si and SiC under SiO₂, HSE06 was 0.58 eV off on average (28% of the gap). That failed our check, as it did no better between like cases than predicting no change. On Si its +1/0 levels were on average 0.31 eV too low (28%), and its 0/−1 levels 0.13 eV too high (12%). On SiC those of a C adatom over a second-layer C, which may not be the measured centre, were 2.01 eV too high (62%). Against 46 measured levels of main-group defects in bulk crystals, placed in the middle of such stacks' channels, HSE06 gave a value for 43, and was 0.13 eV off on average (7% of the gap). That missed our marks, but beat predicting no change between like cases. Against 24 measured levels of transition metals placed likewise, HSE06 was 0.18 eV off on average (13% of the gap). That passed our check. Against 7 measured valence offsets of heterojunctions, HSE06 was 0.12 eV off on average (23% of their size). That missed our marks, but beat predicting no change between like cases. HSE06's isotropic hyperfine couplings were a median of 22% from 9 measured ones. That missed our marks, but beat predicting no change between like cases. For Si₀.₇₅Ge₀.₂₅ on Si(001), the HSE06 barrier for holes from Si₀.₇₅Ge₀.₂₅ into Si, as a mean over its interfaces, is 0.04 eV (21%) over the median of 4 laboratories' measurements."], "members": [{"member": "at a depth of 0.3 Å (Si117, which was bonded to three Si and one Ge)", "note": "In HSE06's charge 0 the passivant isn't bonded to N241, as it is in the rest. A level between the two sorts moves the passivant, which may have a barrier.", "HSE06": -0.34, "HISS": -0.44, "r²SCAN": -0.29}, {"member": "at a depth of 3.1 Å (Si97, which was bonded to four Si)", "HSE06": -0.69, "HISS": -0.77, "r²SCAN": -0.62}, {"member": "at a depth of 7.9 Å (Si66, which was bonded to three Si and one Ge)", "note": "In HSE06's charge 0 the passivant isn't bonded to N241, as it is in the rest. A level between the two sorts moves the passivant, which may have a barrier. With the passivant: In charge +1 the atoms ended in different forms in HSE06 and r²SCAN, so part of their difference is one of structure.", "HSE06": -0.42, "HISS": -0.5, "r²SCAN": -0.34}], "agreement": {"margin": 0.05, "all methods": {"on_each_member's_sign": {"agree": 3, "disagree": 0}, "on_each_pair's_order": {"agree": 2, "disagree": 0, "too_close_to_tell": 1}}, "HISS against HSE06": {"on_each_member's_sign": {"agree": 3, "disagree": 0}, "on_each_pair's_order": {"agree": 3, "disagree": 0}, "mean_difference": -0.0867, "mean_absolute_difference_as_percent_of_the_mean_size": 17.9, "mean_absolute_difference_in_changes_between_members_as_percent_of_their_mean_size": 5.7}, "r²SCAN against HSE06": {"on_each_member's_sign": {"agree": 3, "disagree": 0}, "on_each_pair's_order": {"agree": 2, "disagree": 0, "too_close_to_tell": 1}, "mean_difference": 0.0667, "mean_absolute_difference_as_percent_of_the_mean_size": 13.8, "mean_absolute_difference_in_changes_between_members_as_percent_of_their_mean_size": 8.6}}}, {"quantity": "the level +1/0 with the passivant, in eV over the valence edge of Si₀.₇₅Ge₀.₂₅", "methods_and_checks": ["Plane-wave PAW DFT, with waves that fade out about a cutoff of 510 eV and end at 561, the one k-point (¼, ¼, ¼) and 0.01 eV of Gaussian smearing. The meta-GGA r²SCAN and the screened hybrid HSE06 each relaxed all the atoms, at a fixed lattice. The learned potential PET-MAD proposed the forms. Each defect is in its lowest held charge, and a group such as OH is whole unless a note says otherwise. A layer's band edges are calculated apart, in the same functional on a k-mesh, and lined up by the potential at its inner atoms. They are the bulk material's, and lack a thin layer's confinement, though a monolayer's are those of the lone sheet. A crystal's have r²SCAN's shift from spin–orbit coupling, which nothing else has, and a glass's lie in the tails of its bands. Against 10 measured activation energies of H₂'s reaction with dangling bonds and of the H's loss, with zero-point terms, HSE06 was 0.35 eV off on average (16% of their size). That missed our marks, but beat predicting no change between like cases. The others' mean misses were: HISS 0.36 eV (17%), r²SCAN 0.39 eV (18%). At the Si and Ge of a channel, its barriers counted from H₂ in the gas were on average 0.33 eV too low (21%), and its energies to free an H atom 0.48 eV too high (18%). Some of the measured barriers count from H₂ dissolved in the oxide, which could move that first error by 0.1 eV (6%) either way. Those are all in Si, SiGe, SiC or SiO₂, and no other material's, passivant's or step's energy was checked. r²SCAN's anharmonic X–H stretches were on average 2.6% from 12 measured ones, some of them on free surfaces. That failed our check, as it did no better between like cases than predicting no change. Against 10 measured levels of dangling bonds at Si and SiC under SiO₂, HSE06 was 0.58 eV off on average (28% of the gap). That failed our check, as it did no better between like cases than predicting no change. On Si its +1/0 levels were on average 0.31 eV too low (28%), and its 0/−1 levels 0.13 eV too high (12%). On SiC those of a C adatom over a second-layer C, which may not be the measured centre, were 2.01 eV too high (62%). Against 46 measured levels of main-group defects in bulk crystals, placed in the middle of such stacks' channels, HSE06 gave a value for 43, and was 0.13 eV off on average (7% of the gap). That missed our marks, but beat predicting no change between like cases. Against 24 measured levels of transition metals placed likewise, HSE06 was 0.18 eV off on average (13% of the gap). That passed our check. Against 7 measured valence offsets of heterojunctions, HSE06 was 0.12 eV off on average (23% of their size). That missed our marks, but beat predicting no change between like cases. HSE06's isotropic hyperfine couplings were a median of 22% from 9 measured ones. That missed our marks, but beat predicting no change between like cases. For Si₀.₇₅Ge₀.₂₅ on Si(001), the HSE06 barrier for holes from Si₀.₇₅Ge₀.₂₅ into Si, as a mean over its interfaces, is 0.04 eV (21%) over the median of 4 laboratories' measurements."], "members": [{"member": "at a depth of 0.3 Å (Si117, which was bonded to three Si and one Ge)", "note": "In HSE06's charge 0 the passivant isn't bonded to N241, as it is in the rest. A level between the two sorts moves the passivant, which may have a barrier.", "HSE06": -0.27, "HISS": -0.18, "TASK": -0.66, "r²SCAN": -0.49}, {"member": "at a depth of 7.9 Å (Si66, which was bonded to three Si and one Ge)", "note": "In HSE06's charge 0 the passivant isn't bonded to N241, as it is in the rest. A level between the two sorts moves the passivant, which may have a barrier. With the passivant: In charge +1 the atoms ended in different forms in HSE06 and r²SCAN, so part of their difference is one of structure.", "HSE06": -0.33, "HISS": -0.22, "TASK": -0.63, "r²SCAN": -0.53}], "agreement": {"margin": 0.05, "HISS against HSE06": {"on_each_member's_sign": {"agree": 2, "disagree": 0}, "on_each_pair's_order": {"agree": 0, "disagree": 0, "too_close_to_tell": 1}, "mean_difference": 0.1, "mean_absolute_difference_as_percent_of_the_mean_size": 33.3, "mean_absolute_difference_in_changes_between_members_as_percent_of_their_mean_size": 33.3}, "TASK against HSE06": {"on_each_member's_sign": {"agree": 2, "disagree": 0}, "on_each_pair's_order": {"agree": 0, "disagree": 0, "too_close_to_tell": 1}, "mean_difference": -0.345, "mean_absolute_difference_as_percent_of_the_mean_size": 115.0, "mean_absolute_difference_in_changes_between_members_as_percent_of_their_mean_size": 150.0}, "r²SCAN against HSE06": {"on_each_member's_sign": {"agree": 2, "disagree": 0}, "on_each_pair's_order": {"agree": 0, "disagree": 0, "too_close_to_tell": 1}, "mean_difference": -0.21, "mean_absolute_difference_as_percent_of_the_mean_size": 70.0, "mean_absolute_difference_in_changes_between_members_as_percent_of_their_mean_size": 33.3}}}, {"quantity": "the level 0/−1 with the passivant, in eV over the valence edge of Si₀.₇₅Ge₀.₂₅", "methods_and_checks": ["Plane-wave PAW DFT, with waves that fade out about a cutoff of 510 eV and end at 561, the one k-point (¼, ¼, ¼) and 0.01 eV of Gaussian smearing. The meta-GGA r²SCAN and the screened hybrid HSE06 each relaxed all the atoms, at a fixed lattice. The learned potential PET-MAD proposed the forms. Each defect is in its lowest held charge, and a group such as OH is whole unless a note says otherwise. A layer's band edges are calculated apart, in the same functional on a k-mesh, and lined up by the potential at its inner atoms. They are the bulk material's, and lack a thin layer's confinement, though a monolayer's are those of the lone sheet. A crystal's have r²SCAN's shift from spin–orbit coupling, which nothing else has, and a glass's lie in the tails of its bands. Against 10 measured activation energies of H₂'s reaction with dangling bonds and of the H's loss, with zero-point terms, HSE06 was 0.35 eV off on average (16% of their size). That missed our marks, but beat predicting no change between like cases. The others' mean misses were: HISS 0.36 eV (17%), r²SCAN 0.39 eV (18%). At the Si and Ge of a channel, its barriers counted from H₂ in the gas were on average 0.33 eV too low (21%), and its energies to free an H atom 0.48 eV too high (18%). Some of the measured barriers count from H₂ dissolved in the oxide, which could move that first error by 0.1 eV (6%) either way. Those are all in Si, SiGe, SiC or SiO₂, and no other material's, passivant's or step's energy was checked. r²SCAN's anharmonic X–H stretches were on average 2.6% from 12 measured ones, some of them on free surfaces. That failed our check, as it did no better between like cases than predicting no change. Against 10 measured levels of dangling bonds at Si and SiC under SiO₂, HSE06 was 0.58 eV off on average (28% of the gap). That failed our check, as it did no better between like cases than predicting no change. On Si its +1/0 levels were on average 0.31 eV too low (28%), and its 0/−1 levels 0.13 eV too high (12%). On SiC those of a C adatom over a second-layer C, which may not be the measured centre, were 2.01 eV too high (62%). Against 46 measured levels of main-group defects in bulk crystals, placed in the middle of such stacks' channels, HSE06 gave a value for 43, and was 0.13 eV off on average (7% of the gap). That missed our marks, but beat predicting no change between like cases. Against 24 measured levels of transition metals placed likewise, HSE06 was 0.18 eV off on average (13% of the gap). That passed our check. Against 7 measured valence offsets of heterojunctions, HSE06 was 0.12 eV off on average (23% of their size). That missed our marks, but beat predicting no change between like cases. HSE06's isotropic hyperfine couplings were a median of 22% from 9 measured ones. That missed our marks, but beat predicting no change between like cases. For Si₀.₇₅Ge₀.₂₅ on Si(001), the HSE06 barrier for holes from Si₀.₇₅Ge₀.₂₅ into Si, as a mean over its interfaces, is 0.04 eV (21%) over the median of 4 laboratories' measurements."], "members": [{"member": "at a depth of 0.3 Å (Si117, which was bonded to three Si and one Ge)", "note": "In HSE06's charge 0 the passivant isn't bonded to N241, as it is in the rest. A level between the two sorts moves the passivant, which may have a barrier.", "HSE06": 1.2, "HISS": 1.42, "TASK": 1.18, "r²SCAN": 0.91}, {"member": "at a depth of 7.9 Å (Si66, which was bonded to three Si and one Ge)", "note": "In HSE06's charge 0 the passivant isn't bonded to N241, as it is in the rest. A level between the two sorts moves the passivant, which may have a barrier. With the passivant: In charge +1 the atoms ended in different forms in HSE06 and r²SCAN, so part of their difference is one of structure.", "HSE06": 1.22, "HISS": 1.47, "TASK": 1.16, "r²SCAN": 0.92}], "agreement": {"margin": 0.05, "HISS against HSE06": {"on_each_member's_sign": {"agree": 2, "disagree": 0}, "on_each_pair's_order": {"agree": 0, "disagree": 0, "too_close_to_tell": 1}, "mean_difference": 0.235, "mean_absolute_difference_as_percent_of_the_mean_size": 19.4, "mean_absolute_difference_in_changes_between_members_as_percent_of_their_mean_size": null}, "TASK against HSE06": {"on_each_member's_sign": {"agree": 2, "disagree": 0}, "on_each_pair's_order": {"agree": 0, "disagree": 0, "too_close_to_tell": 1}, "mean_difference": -0.04, "mean_absolute_difference_as_percent_of_the_mean_size": 3.3, "mean_absolute_difference_in_changes_between_members_as_percent_of_their_mean_size": null}, "r²SCAN against HSE06": {"on_each_member's_sign": {"agree": 2, "disagree": 0}, "on_each_pair's_order": {"agree": 0, "disagree": 0, "too_close_to_tell": 1}, "mean_difference": -0.295, "mean_absolute_difference_as_percent_of_the_mean_size": 24.4, "mean_absolute_difference_in_changes_between_members_as_percent_of_their_mean_size": null}}}]}